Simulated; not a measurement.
{"material": "K(110) on TaN-ended Ta₂N(10−11) (ε-Fe₂N structure)", "family": "metal films on conducting carbides and nitrides", "design": {"metal": "K(110)", "substrate": "Ta2N(10-11):TaN"}, "interface": "K(110) on TaN-ended Ta₂N(10−11) (ε-Fe₂N structure)", "metal_structure": "bcc", "model": "A clean film on a clean face, at 0 K. It is strained to a common cell with at least six of its atoms to a layer, and never to a smaller one or a multiple of that, even where the two lattices match, so it usually meets the face at many different sites. The work of adhesion is the work to part them, or twice the metal's surface energy if that is less. The contact angle follows from it by the Young–Dupré equation.", "method": "r²SCAN+rVV10 with PAW at 450 eV, in the DFT code. The learned potential PET-MAD searched for the face's reconstruction and the film's placing, and DFT relaxed the lowest that it found, with the ceramic's lower half held and the film's outer layers rigid. There is no dipole correction. Each material's crystal and surface energy, and an insulator's band edges, were calculated once beforehand, and aren't among this design's timed runs.", "check_against_measurements": {"summary": "The work of adhesion was compared with published wetting, mostly read at second hand (Samsonov 1980, Xiao 1996, Nicholas 1998, Frage 2002, and others). Nearly all is of liquid drops, whose works were divided by 0.78, the median ratio of the liquids' measured tensions to the calculated surface energies. Only six pairs on these crystals were scored, too few for a verdict. Changes between Ag, Cu, Co and Ni on TiN were 0.89 J/m² off, against 1.68 for predicting none. The one change of substrate was 2.7 J/m² off, against a single doubtful angle for Co on ZrN, so the least change is supported only for a change of metal. On TiN and TiC, Ag, Cu, Co and Sn came out 0.5 to 1.2 J/m² too high. Pairs that reacted in the laboratory or were disputed were left out, though some are allowed here, such as Co on TiC. The angle was not scored, and the height is unchecked. Those six are all on the rock salt structure. Two that were found later, Cu on Mo₂C and Ag on Ti₂SnC, were missed by 0.1 and 0.2 J/m². The second was calculated to wet fully, so its value is just twice silver's surface energy. The other structures are unchecked, as are films of Sb, Bi and compounds.", "properties": {"work of adhesion": {"bar": "missed, with an error in a change of 1.30 J/m² where at most 0.45 was allowed, on 4 independent changes where 8 were needed", "least_change_taken_as_resolved": "1.5 J/m²"}}}, "warnings": ["This face's ending names its highest atoms, or an ionic crystal's highest cation, which needn't make up its whole outer plane."], "caution": "Some of these results are doubtful; see the notes after them.", "work_of_adhesion_J_per_m2": 0.26, "work_to_part_J_per_m2": 0.9, "work_to_part_before_sides_relax_J_per_m2": 1.0, "work_to_part_by_PET_MAD_J_per_m2": 0.63, "given_back_as_sides_relax_J_per_m2": {"film": 0.08, "ceramic": 0.02}, "contact_angle_degrees": 0, "metal_surface_energy_J_per_m2": 0.13, "ceramic_surface_energy_mean_of_both_faces_J_per_m2": 3.28, "first_layer_above_highest_ceramic_atom_angstrom": 2.13, "first_layer_to_nearest_ceramic_atom": {"K–Ta": {"least_angstrom": 3.45, "mean_angstrom": 3.56, "film_atoms": 7, "film_atoms_near_the_least": 7, "near_means_within_angstrom": 0.35}, "K–N": {"least_angstrom": 2.84, "mean_angstrom": 2.96, "film_atoms": 7, "film_atoms_near_the_least": 7, "near_means_within_angstrom": 0.35}}, "in_the_top_angstrom_of_a_cell_of_the_bare_face": "2 N and 2 Ta", "area_angstrom2": 141.8, "film_principal_strains": [0.0632, -0.0412], "angle_as_laid_between_film_shortest_in_plane_bond_and_face_shortest_repeat_degrees": 51.8, "k_mesh": [5, 1, 1], "crystals": ["Ta₂N is indexed in P-31m, with a = 5.279 Å, c = 4.921 Å, as DFT relaxed it. It started from the Materials Project's entry mp-1079438, which PET-MAD relaxed first."], "structure_relaxed_by_PET_MAD": {"cell_angstrom": [[1.931, 4.913, 0.0], [-25.005, 9.826, 0.0], [0.0, 0.0, 34.039]], "elements": ["Ta", "Ta", "Ta", "Ta", "Ta", "Ta", "Ta", "Ta", "Ta", "Ta", "Ta", "Ta", "N", "N", "N", "N", "Ta", "Ta", "Ta", "Ta", "N", "N", "N", "N", "Ta", "Ta", "Ta", "Ta", "N", "N", "N", "N", "Ta", "Ta", "Ta", "Ta", "Ta", "Ta", "Ta", "Ta", "Ta", "Ta", "Ta", "Ta", "Ta", "Ta", "Ta", "Ta", "N", "N", "N", "N", "Ta", "Ta", "Ta", "Ta", "N", "N", "N", "N", "Ta", "Ta", "Ta", "Ta", "N", "N", "N", "N", "Ta", "Ta", "Ta", "Ta", "Ta", "Ta", "Ta", "Ta", "Ta", "Ta", "Ta", "Ta", "Ta", "Ta", "Ta", "Ta", "N", "N", "N", "N", "Ta", "Ta", "Ta", "Ta", "N", "N", "N", "N", "Ta", "Ta", "Ta", "Ta", "N", "N", "N", "N", "Ta", "Ta", "Ta", "Ta", "K", "K", "K", "K", "K", "K", "K", "K", "K", "K", "K", "K", "K", "K", "K", "K", "K", "K", "K", "K", "K", "K", "K", "K", "K", "K", "K", "K"], "positions_angstrom": [[-0.209, 1.63, 5.5], [-5.495, 6.543, 5.5], [-12.712, 6.543, 5.5], [-17.997, 11.456, 5.5], [-2.83, 2.124, 5.998], [-8.116, 7.037, 5.998], [-15.332, 7.037, 5.998], [-20.618, 11.95, 5.998], [-5.138, 3.947, 6.497], [-10.424, 8.86, 6.497], [-17.641, 8.86, 6.497], [-22.927, 13.774, 6.497], [-3.08, 4.065, 6.634], [-10.296, 4.065, 6.634], [-15.582, 8.978, 6.634], [-22.799, 8.978, 6.634], [-0.985, 4.128, 6.986], [-8.202, 4.128, 6.986], [-13.488, 9.041, 6.986], [-20.705, 9.041, 6.986], [0.511, 2.659, 7.172], [-6.705, 2.659, 7.172], [-11.991, 7.572, 7.172], [-19.208, 7.572, 7.172], [-3.323, 6.01, 7.468], [-10.539, 6.01, 7.468], [-15.825, 10.923, 7.468], [-23.042, 10.923, 7.468], [-1.179, 6.126, 7.834], [-8.396, 6.126, 7.834], [-13.682, 11.039, 7.834], [-20.898, 11.039, 7.834], [-0.962, 1.324, 8.128], [-6.248, 6.237, 8.128], [-13.465, 6.237, 8.128], [-18.751, 11.15, 8.128], [-3.303, 3.172, 8.697], [-8.588, 8.086, 8.697], [-15.805, 8.086, 8.697], [-21.091, 12.999, 8.697], [0.963, 3.393, 9.16], [-6.253, 3.393, 9.16], [-11.539, 8.306, 9.16], [-18.756, 8.306, 9.16], [-1.378, 5.267, 9.782], [-8.595, 5.267, 9.782], [-13.881, 10.18, 9.782], [-21.097, 10.18, 9.782], [-1.171, 0.46, 10.05], [-6.457, 5.374, 10.05], [-13.674, 5.374, 10.05], [-18.96, 10.287, 10.05], [-4.31, 5.473, 10.318], [-11.526, 5.468, 10.313], [-16.81, 10.387, 10.314], [-24.027, 10.39, 10.323], [-2.83, 3.964, 10.642], [-10.047, 3.962, 10.64], [-15.332, 8.88, 10.642], [-22.546, 8.882, 10.645], [-1.379, 2.42, 10.987], [-6.668, 7.33, 10.981], [-13.886, 7.33, 10.977], [-19.167, 12.247, 10.987], [0.766, 2.496, 11.181], [-4.526, 7.407, 11.178], [-11.743, 7.404, 11.165], [-17.023, 12.324, 11.172], [-4.333, 2.64, 11.416], [-9.617, 7.546, 11.41], [-16.827, 7.546, 11.406], [-22.113, 12.473, 11.423], [0.64, 4.459, 11.981], [-6.585, 4.457, 11.979], [-11.872, 9.366, 11.97], [-19.065, 9.375, 11.979], [-2.481, 4.758, 12.612], [-9.698, 4.747, 12.61], [-14.976, 9.654, 12.62], [-22.18, 9.681, 12.615], [0.587, 1.636, 13.212], [-4.719, 6.547, 13.203], [-11.93, 6.546, 13.177], [-17.189, 11.462, 13.185], [-2.55, 6.674, 13.479], [-9.771, 6.66, 13.474], [-15.038, 11.584, 13.45], [-22.244, 11.598, 13.488], [-2.358, 1.754, 13.619], [-7.654, 6.66, 13.623], [-14.855, 6.654, 13.605], [-20.116, 11.59, 13.63], [1.118, 5.207, 14.038], [-6.11, 5.201, 14.04], [-11.377, 10.099, 14.019], [-18.559, 10.115, 14.041], [-4.602, 3.701, 14.091], [-9.882, 8.596, 14.076], [-17.079, 8.586, 14.124], [-22.364, 13.54, 14.102], [-2.516, 3.636, 14.581], [-7.814, 8.55, 14.591], [-15.005, 8.527, 14.602], [-20.283, 13.48, 14.581], [-0.46, 3.874, 14.471], [-7.695, 3.875, 14.481], [-12.962, 8.778, 14.482], [-20.158, 8.801, 14.464], [-27.853, 15.59, 16.394], [-22.022, 20.888, 16.98], [-20.34, 15.627, 16.446], [-33.555, 20.537, 16.466], [-29.62, 21.109, 17.066], [-42.734, 20.913, 16.917], [-38.113, 22.113, 17.228], [-26.734, 20.079, 21.058], [-24.014, 16.575, 21.288], [-21.34, 13.0, 20.556], [-34.369, 22.102, 20.904], [-31.507, 18.717, 20.915], [-41.822, 24.004, 20.967], [-39.242, 20.439, 21.1], [-27.723, 17.488, 24.79], [-23.047, 18.892, 24.79], [-20.302, 15.383, 24.79], [-35.143, 19.594, 24.79], [-30.467, 20.998, 24.79], [-42.563, 21.7, 24.79], [-37.887, 23.103, 24.79], [-26.757, 19.945, 28.539], [-24.012, 16.435, 28.539], [-21.268, 12.926, 28.539], [-34.177, 22.05, 28.539], [-31.433, 18.541, 28.539], [-41.598, 24.156, 28.539], [-38.853, 20.647, 28.539]]}, "structure_relaxed_by_DFT": {"cell_angstrom": [[1.931, 4.913, 0.0], [-25.005, 9.826, 0.0], [0.0, 0.0, 34.039]], "elements": ["Ta", "Ta", "Ta", "Ta", "Ta", "Ta", "Ta", "Ta", "Ta", "Ta", "Ta", "Ta", "N", "N", "N", "N", "Ta", "Ta", "Ta", "Ta", "N", "N", "N", "N", "Ta", "Ta", "Ta", "Ta", "N", "N", "N", "N", "Ta", "Ta", "Ta", "Ta", "Ta", "Ta", "Ta", "Ta", "Ta", "Ta", "Ta", "Ta", "Ta", "Ta", "Ta", "Ta", "N", "N", "N", "N", "Ta", "Ta", "Ta", "Ta", "N", "N", "N", "N", "Ta", "Ta", "Ta", "Ta", "N", "N", "N", "N", "Ta", "Ta", "Ta", "Ta", "Ta", "Ta", "Ta", "Ta", "Ta", "Ta", "Ta", "Ta", "Ta", "Ta", "Ta", "Ta", "N", "N", "N", "N", "Ta", "Ta", "Ta", "Ta", "N", "N", "N", "N", "Ta", "Ta", "Ta", "Ta", "N", "N", "N", "N", "Ta", "Ta", "Ta", "Ta", "K", "K", "K", "K", "K", "K", "K", "K", "K", "K", "K", "K", "K", "K", "K", "K", "K", "K", "K", "K", "K", "K", "K", "K", "K", "K", "K", "K"], "positions_angstrom": [[-0.209, 1.63, 5.5], [-5.495, 6.543, 5.5], [-12.712, 6.543, 5.5], [-17.997, 11.456, 5.5], [-2.83, 2.124, 5.998], [-8.116, 7.037, 5.998], [-15.332, 7.037, 5.998], [-20.618, 11.95, 5.998], [-5.138, 3.947, 6.497], [-10.424, 8.86, 6.497], [-17.641, 8.86, 6.497], [-22.927, 13.774, 6.497], [-3.08, 4.065, 6.634], [-10.296, 4.065, 6.634], [-15.582, 8.978, 6.634], [-22.799, 8.978, 6.634], [-0.985, 4.128, 6.986], [-8.202, 4.128, 6.986], [-13.488, 9.041, 6.986], [-20.705, 9.041, 6.986], [0.511, 2.659, 7.172], [-6.705, 2.659, 7.172], [-11.991, 7.572, 7.172], [-19.208, 7.572, 7.172], [-3.323, 6.01, 7.468], [-10.539, 6.01, 7.468], [-15.825, 10.923, 7.468], [-23.042, 10.923, 7.468], [-1.179, 6.126, 7.834], [-8.396, 6.126, 7.834], [-13.682, 11.039, 7.834], [-20.898, 11.039, 7.834], [-0.962, 1.324, 8.128], [-6.248, 6.237, 8.128], [-13.465, 6.237, 8.128], [-18.751, 11.15, 8.128], [-3.303, 3.172, 8.697], [-8.588, 8.086, 8.697], [-15.805, 8.086, 8.697], [-21.091, 12.999, 8.697], [0.963, 3.393, 9.16], [-6.253, 3.393, 9.16], [-11.539, 8.306, 9.16], [-18.756, 8.306, 9.16], [-1.378, 5.267, 9.782], [-8.595, 5.267, 9.782], [-13.881, 10.18, 9.782], [-21.097, 10.18, 9.782], [-1.171, 0.46, 10.05], [-6.457, 5.374, 10.05], [-13.674, 5.374, 10.05], [-18.96, 10.287, 10.05], [-4.31, 5.479, 10.306], [-11.527, 5.476, 10.299], [-16.809, 10.392, 10.299], [-24.026, 10.394, 10.306], [-2.836, 3.949, 10.625], [-10.054, 3.948, 10.622], [-15.337, 8.864, 10.624], [-22.553, 8.865, 10.628], [-1.376, 2.42, 10.949], [-6.666, 7.332, 10.945], [-13.884, 7.331, 10.935], [-19.165, 12.247, 10.944], [0.753, 2.501, 11.165], [-4.54, 7.414, 11.164], [-11.757, 7.41, 11.153], [-17.037, 12.328, 11.156], [-4.337, 2.64, 11.41], [-9.624, 7.549, 11.401], [-16.832, 7.552, 11.402], [-22.116, 12.47, 11.416], [0.6, 4.464, 11.963], [-6.628, 4.463, 11.964], [-11.916, 9.369, 11.954], [-19.116, 9.376, 11.963], [-2.51, 4.748, 12.589], [-9.728, 4.743, 12.585], [-15.0, 9.649, 12.596], [-22.209, 9.663, 12.593], [0.557, 1.646, 13.163], [-4.748, 6.564, 13.163], [-11.965, 6.561, 13.141], [-17.223, 11.47, 13.141], [-2.607, 6.676, 13.442], [-9.83, 6.666, 13.434], [-15.092, 11.578, 13.421], [-22.302, 11.589, 13.45], [-2.407, 1.79, 13.56], [-7.701, 6.7, 13.562], [-14.897, 6.685, 13.549], [-20.17, 11.618, 13.573], [1.091, 5.22, 13.999], [-6.141, 5.222, 14.005], [-11.414, 10.126, 13.985], [-18.601, 10.129, 13.998], [-4.67, 3.7, 14.09], [-9.96, 8.597, 14.071], [-17.151, 8.584, 14.093], [-22.437, 13.528, 14.095], [-2.589, 3.618, 14.591], [-7.89, 8.534, 14.59], [-15.071, 8.509, 14.579], [-20.353, 13.455, 14.587], [-0.532, 3.929, 14.429], [-7.767, 3.935, 14.442], [-13.024, 8.835, 14.452], [-20.226, 8.841, 14.438], [-27.852, 15.609, 16.407], [-22.035, 20.968, 16.836], [-20.383, 15.604, 16.481], [-33.588, 20.526, 16.431], [-29.556, 21.083, 16.936], [-42.835, 20.89, 16.796], [-38.103, 22.107, 17.183], [-26.801, 19.976, 20.923], [-24.054, 16.562, 21.108], [-21.435, 12.967, 20.617], [-34.266, 22.272, 20.682], [-31.46, 18.698, 20.838], [-41.913, 24.002, 20.791], [-39.228, 20.485, 21.082], [-27.727, 17.482, 24.754], [-23.051, 18.886, 24.754], [-20.307, 15.376, 24.754], [-35.147, 19.587, 24.754], [-30.472, 20.991, 24.754], [-42.567, 21.693, 24.754], [-37.892, 23.097, 24.754], [-26.761, 19.938, 28.502], [-24.017, 16.429, 28.502], [-21.272, 12.92, 28.502], [-34.182, 22.044, 28.502], [-31.437, 18.535, 28.502], [-41.602, 24.15, 28.502], [-38.857, 20.64, 28.502]]}, "work_of_adhesion_is_capped": "The calculated work to part is larger than the metal's own work of cohesion, so the work of adhesion is the latter. The work to part is the interface's, and a margin of under about 0.1 J/m² doesn't settle which would break first.", "notes_on_the_results": {"warnings": ["The first layer's atoms have moved sideways against one another by 1.4 Å in rms, so that layer has turned or rearranged under the rest of the film, and the results are for that structure. In PET-MAD this placing takes 0.63 J/m² to part, against a median of 0.60 for all 16."]}, "run_times": ["search of a film's placings with PET-MAD (136 atoms): 112 s on 16 vCPUs (AMD EPYC).", "r²SCAN+rVV10 relaxation of a slab, 5 runs (28 to 136 atoms): 40 to 363 s each on 16 vCPUs (AMD EPYC, Intel Xeon)."]}